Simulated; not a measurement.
{"formula": "TlCeS2", "space_group": "R-3m", "property": "magnetic ground state among collinear orders", "method": {"name": "r²SCAN+rVV10", "program": "dft", "known_error": "On compounds of Ce, Yb and the actinides in our tests, it told rightly whether a magnet has a net moment or is an antiferromagnet in 29 of 41, and gave moments to 30 of 43 that have no magnetic order. Its competing phases and elements may have used any of our builds. Put on one zero, their energies agreed within 0.13 meV per atom in nine of ten, but about one magnetic run in fifty ended in another state."}, "notes": ["The moments are spins alone, and a site's is that within a sphere whose radius is about 0.4 of its atom's shortest bond.", "The values with spin–orbit coupling rest on a further run, with no atom moved and the spins started along c. All the others leave it out. A small change in Ce's spin doesn't show that the coupling matters little.", "r²SCAN leaves the 4f electron of trivalent Ce at the Fermi level, which can make an insulator a metal. A partly filled 4f shell has several states in r²SCAN, and a calculation can end in one that is up to 0.1 eV per atom above the lowest.", "With spin–orbit coupling a gap in r²SCAN+rVV10 is usually too narrow, so it needn't be nearer the real one than the gap without.", "The moment on Ce is the spin alone, without the orbital moment, which opposes the spin and is usually larger."], "caution": "Some of these results are doubtful; see the notes after them.", "structure": {"cell": {"a": 4.197, "c": 22.131}, "sites": [["Tl", "3a", 0, 0, 0], ["Ce", "3b", 0, 0, 0.5], ["S", "6c", 0, 0, 0.2355]], "relaxed_in": "r²SCAN+rVV10", "starting_structure": "a calculated one from the Open Quantum Materials Database"}, "values": {"magnetic_order": "ferromagnetic", "kind_of_order_is_decided_in_this_method": false, "net_moment_μB_per_formula_unit": 1.0, "magnetisation_T": 0.1, "site_moments_μB": {"Ce": 0.99}, "with_spin_orbit": {"sizes_of_spin_moments_μB": {"Ce": 0.98}, "net_spin_moment_μB_per_formula_unit": 0.99}, "without_it_on_the_same_k_points": {"sizes_of_spin_moments_μB": {"Ce": 0.99}, "net_spin_moment_μB_per_formula_unit": 1.0}, "list_of_orders": [{"order": "spins opposed in none of the Ce–Ce pairs at 4.20 Å, none at 7.27 Å and all at 7.76 Å", "energy_meV_per_magnetic_atom": -0.1}, {"order": "parallel spins", "energy_meV_per_magnetic_atom": 0}, {"order": "spins opposed in 2/3 of the Ce–Ce pairs at 4.20 Å, 1/3 at 7.27 Å and 1/3 at 7.76 Å", "energy_meV_per_magnetic_atom": 0.4}, {"order": "spins opposed in 2/3 of the Ce–Ce pairs at 4.20 Å, 2/3 at 7.27 Å and 1/3 at 7.76 Å", "energy_meV_per_magnetic_atom": 0.4}]}, "ground_state": {"method": "r²SCAN+rVV10", "program": "dft", "energy_above_hull_meV_per_atom": 0}, "notes_on_the_results": {"notes": ["By their coarse meshes of k-points, the list's energies can be several meV off.", "The lowest orders that were compared lie within 1 meV per magnetic atom of each other, so in this method the crystal would order only below about 10 K, if at all, unless other pairs of spins couple more strongly.", "The magnetic order is undecided, since the lowest states are too close to rank with confidence. One of them has opposed spins and no net moment, and the values are for another.", "This is the lowest state found from six collinear starts. The list's distances and energies, per Ce, are from rougher runs with fewer k-points, on the structure relaxed from parallel spins. With the full k-points, and relaxed only where that promised a gain, the best other state lies within 0.1 meV per Ce of it. In the rougher runs, an opposed order at +0.4 meV per Ce has a gap in r²SCAN+rVV10 that is 0.07 eV wider than parallel spins'. The list leaves out further states, from +0.8 up.", "Beside the open 4f shell of trivalent Ce, the gap in r²SCAN+rVV10 usually opens at the 4f levels, and one of this size was typically a third of HSE06's in our tests."]}}